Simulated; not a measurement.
{"formula": "Pd2HfSn", "space_group": "Fm-3m", "property": "electron–phonon coupling and superconductivity", "method": {"name": "An attempt at harmonic phonons and their coupling to the electrons by linear response in PBEsol, with spin–orbit coupling", "program": "dft", "known_error": "In our tests on 11 heavy superconductors it gave 0.4 to 3.4 times the measured transition temperatures, and typically 0.8 times."}, "notes": ["The second relaxation has no spin–orbit coupling.", "It's in PBEsol since we don't run r²SCAN's linear response with spin–orbit coupling."], "values": {"electron_phonon_coupling_lambda": null, "superconducting_temperature_K": null}, "structure": {"cell": {"a": 6.56}, "sites": [["Pd", "8c", 0.25, 0.25, 0.25], ["Hf", "4a", 0, 0, 0], ["Sn", "4b", 0.5, 0.5, 0.5]], "relaxed_in": "r²SCAN", "starting_structure": "a calculated one from the Materials Cloud three-dimensional crystals database, as copied in the data set Massive Atomic Diversity"}, "ground_state": {"method": "r²SCAN", "program": "dft", "energy_above_hull_meV_per_atom": 59, "magnetic_order": "none"}, "notes_on_the_results": {"notes": ["No value is given. In PBEsol it has an imaginary harmonic phonon, of 4.1i meV at q = (0.67, 0.67, 0) in the reciprocal axes of the cell that is given. The crystal may distort, or be held by its atoms' own motion, or the functional may be wrong. A mode this small can also come from too few k-points. In that phonon, Pd has 73% of the atoms' mean square displacement and Sn 19%. Of the mean square motion between Pd and its nearest neighbours (Sn and Hf), 6% is along the bonds and the rest across them. For the linear response, the crystal was first relaxed again in PBEsol, where its volume is 1.8% smaller."]}, "run_times": {"this_property": ["PBEsol single point (4 atoms, 5×5×5 k-mesh): 6 s on 4 vCPUs (AMD EPYC).", "PBEsol relaxation, 2 runs (4 atoms): 7 s (8×8×8 k-mesh, 5 steps) and 17 s (15×15×15 k-mesh, 4 steps) on 4 vCPUs (AMD EPYC).", "PBEsol+SOC DFPT electron–phonon coupling with its ground state, Boltzmann resistivity and Eliashberg equations, stopped early after an imaginary phonon (4 atoms, 9×9×9 k-mesh, 3×3×3 q-mesh): 2.1 min on 60 vCPUs (Intel Xeon).", "Together these used 2.2 vCPU-hours."]}}